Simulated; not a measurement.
{"formula": "(CS2)(S12)", "space_group": "R-3m", "property": "electric field gradients and quadrupole couplings", "method": {"name": "r²SCAN+rVV10", "program": "dft", "known_error": "In our tests on 74 crystals, 83 quadrupole couplings of various elements lay typically 10% from the measured ones, and within 25% four times in five, though small ones can be far off."}, "notes": ["The gradients are for atoms at rest. Vzz is the tensor's principal value of largest size. A coupling is the size of eQVzz/h, for the isotope's tabulated quadrupole moment Q (Stone, IAEA, INDC(NDS)-0833, 2021). A site's number counts its element's sites in the structure's order.", "The remaining notes are on the crystal's structure and ground state.", "In a crystal of molecules, the gap in r²SCAN+rVV10 was typically 35 to 45% narrower than by G₀W₀ in our tests."], "structure": {"cell": {"a": 10.688, "c": 11.537}, "sites": [["C", "3a", 0, 0, 0], ["S", "6c", 0, 0, 0.1347], ["S", "18g", 0.3091, 0, 0.5], ["S", "18h", 0.1299, 0.8701, 0.5991]], "relaxed_in": "r²SCAN+rVV10", "starting_structure": "a measured one from the Crystallography Open Database"}, "values": {"sites": {"C": {"Vzz_1e21_V_per_m2": -3.53, "asymmetry": 0.0}, "S1": {"Vzz_1e21_V_per_m2": 9.42, "asymmetry": 0.0, "Vzz_axis": "along c (towards a neighbouring C)", "isotope": "33S", "quadrupole_coupling_size_MHz": 15.8, "highest_NQR_line_MHz": 7.9}, "S2": {"Vzz_1e21_V_per_m2": -26.3, "asymmetry": 0.56, "Vzz_axis": "at 89° to its shortest bond (to S)", "isotope": "33S", "quadrupole_coupling_size_MHz": 44.2, "highest_NQR_line_MHz": 23.2}, "S3": {"Vzz_1e21_V_per_m2": -26.6, "asymmetry": 0.56, "Vzz_axis": "at 87° to its shortest bond (to S)", "isotope": "33S", "quadrupole_coupling_size_MHz": 44.6, "highest_NQR_line_MHz": 23.4}}}, "ground_state": {"method": "r²SCAN+rVV10", "program": "dft", "energy_above_hull_meV_per_atom": 65, "magnetic_order": "none"}, "notes_on_the_results": {"notes": ["By Löwdin's projections, S1's p orbital along the axis of Vzz holds 1.11 electrons, and the two across it 1.48 each on average; S2's p orbital along the axis of Vzz holds 1.83 electrons, and the two across it 1.14 each on average; S3's p orbital along the axis of Vzz holds 1.83 electrons, and the two across it 1.13 each on average. These counts move charge from anions to cations, so they compare only between sites with like neighbours, and to about 0.03 electron. In our tests such counts followed large changes of a gradient, but not always those of about 10%."]}, "run_times": {"this_property": ["r²SCAN+rVV10 single point with electric field gradients (15 atoms, 5×5×5 k-mesh): 11 s on 4 vCPUs (AMD EPYC).", "r²SCAN+rVV10 single point (15 atoms, 5×5×5 k-mesh): 15 s on 4 vCPUs (AMD EPYC).", "Together these used 1.7 vCPU-minutes."]}}